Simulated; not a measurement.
{"formula": "SnVBr4", "space_group": "P2/m", "property": "magnetic ground state among collinear orders", "method": {"name": "r²SCAN+U+rVV10 (U = 1 eV on V)", "program": "dft", "known_error": "On oxides and halides with a U in our tests, it told rightly whether a magnet has a net moment or is an antiferromagnet in 158 of 184, missed measured ordered moments by 0.3 μB on average, and gave an order to 10 of 11 that really have none. Its competing phases and elements may have used any of our builds. Put on one zero, their energies agreed within 0.13 meV per atom in nine of ten, but about one magnetic run in fifty ended in another state."}, "notes": ["The moments are spins alone, and a site's is that within a sphere whose radius is about 0.4 of its atom's shortest bond.", "The values with spin–orbit coupling rest on a further run, with no atom moved and the spins started along c. All the others leave it out.", "In our tests on five chlorides and bromides, the gap in r²SCAN with a U was up to 1.5 eV too narrow."], "caution": "Some of these results are doubtful; see the notes after them.", "values": {"magnetic_order": "ferromagnetic", "kind_of_order_is_decided_in_this_method": false, "net_moment_μB_per_formula_unit": 3.0, "magnetisation_T": 0.2, "site_moments_μB": {"V": 2.61}, "with_spin_orbit": {"sizes_of_spin_moments_μB": {"V": 2.61}, "net_spin_moment_μB_per_formula_unit": 3.0}, "without_it_on_the_same_k_points": {"sizes_of_spin_moments_μB": {"V": 2.61}, "net_spin_moment_μB_per_formula_unit": 3.0}, "list_of_orders": [{"order": "spins opposed in none of the V–V pairs at 3.97 Å, none at 6.22 Å and all at 7.21 Å", "energy_meV_per_magnetic_atom": -0.2}, {"order": "spins opposed in none of the V–V pairs at 3.97 Å, none at 6.22 Å and half at 7.21 Å", "energy_meV_per_magnetic_atom": -0.1}, {"order": "spins opposed in none of the V–V pairs at 3.97 Å, half at 6.22 Å and all at 7.21 Å", "energy_meV_per_magnetic_atom": -0.1}, {"order": "parallel spins", "energy_meV_per_magnetic_atom": 0}, {"order": "spins opposed in all of the V–V pairs at 3.97 Å, all at 6.22 Å and all at 7.21 Å", "energy_meV_per_magnetic_atom": 3.7}]}, "structure": {"cell": {"a": 6.217, "b": 3.975, "c": 7.21, "beta": 91.92}, "sites": [["Sn", "1a", 0, 0, 0], ["V", "1f", 0, 0.5, 0.5], ["Br", "2m", 0.2377, 0, 0.3632], ["Br", "2n", 0.2632, 0.5, 0.8022]], "relaxed_in": "r²SCAN+U+rVV10 (U = 1 eV on V)", "starting_structure": "a calculated one from the Open Quantum Materials Database"}, "ground_state": {"method": "r²SCAN+U+rVV10", "program": "dft", "energy_above_hull_meV_per_atom": 53}, "notes_on_the_results": {"notes": ["By their coarse meshes of k-points, the list's energies can be several meV off.", "The magnetic order is undecided, since the lowest states are too close to rank with confidence. One of them has opposed spins and no net moment, and the values are for another.", "No state is clearly lower than this one, of those found from 16 collinear starts. The list's distances and energies, per V, are from rougher runs with fewer k-points, on the structure relaxed from parallel spins. With the full k-points, and relaxed only where that promised a gain, the best other state lies 0.2 meV per V lower. That is so slight that parallel spins are shown by convention. The gap depends on the order: in r²SCAN+U+rVV10 and on the same k-points, another state, with opposed spins and no net moment, has a gap that is 0.18 eV wider. In the rougher runs, an opposed order at −0.1 meV per V has a gap in r²SCAN+U+rVV10 that is 0.23 eV wider than parallel spins'. The list leaves out further states, from +0.1 up."]}}